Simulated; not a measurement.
{"formula": "Tl2BaMo2O8", "space_group": "R-3m", "property": "elastic stiffness", "method": {"name": "r²SCAN, from the stresses under strains of about 1% with the atoms relaxed, at 0 K", "program": "dft", "known_error": "In our tests of r²SCAN on semiconductors and insulators without moments, the bulk modulus was typically 6% from the measured one (167 crystals), and the shear modulus 4%, mostly too high (57)."}, "notes": ["The constants are the independent ones, in Voigt's notation, with x along a and y in the plane of a and b.", "The first three moduli are a polycrystal's, as Hill's means of Reuss's and Voigt's bounds, and they give the sound speeds and the Debye temperature. The hydrostatic bulk modulus is a single crystal's, in the limit of zero pressure. The minimum conductivity is Cahill's estimate of what vibrations alone would carry in the same solid fully disordered, at high temperature, and isn't the crystal's.", "An elastically stable crystal can still have unstable vibrations.", "The values leave out spin–orbit coupling.", "The remaining notes are on the crystal's structure and ground state.", "In a wide-gap oxide of Ti, V, Nb, Ta, Mo or W, the gap in r²SCAN is typically 0 to 15% below the measured edge of absorption, by our tests."], "caution": "Some of these results are doubtful; see the notes after them.", "values": {"bulk_modulus_GPa": 42.0, "shear_modulus_GPa": 8.0, "young_modulus_GPa": 22.5, "poisson_ratio": 0.41, "elastically_stable": true, "elastic_constants_GPa": {"C11": 48.0, "C12": 37.6, "C13": 32.9, "C33": 82.8, "C44": 9.8, "C14": 3.5}, "density_g_per_cm3": 6.15, "hydrostatic_bulk_modulus_GPa": 41.2, "bulk_modulus_bounds_GPa": [41.2, 42.8], "shear_modulus_bounds_GPa": [6.0, 10.0], "universal_anisotropy_index": 3.4, "bulk_over_shear_modulus": 5.26, "young_moduli_along_x_y_z_GPa": [13.9, 13.9, 57.5], "linear_compressibilities_along_x_y_z_per_TPa": [10.1, 10.1, 4.02], "longitudinal_sound_speed_km_per_s": 2.93, "transverse_sound_speed_km_per_s": 1.14, "mean_sound_speed_km_per_s": 1.29, "debye_temperature_K": 147, "minimum_lattice_thermal_conductivity_W_per_m_K": 0.42}, "structure": {"cell": {"a": 6.061, "c": 22.039}, "sites": [["Tl", "6c", 0, 0, 0.1944], ["Ba", "3a", 0, 0, 0], ["Mo", "6c", 0, 0, 0.4018], ["O", "6c", 0, 0, 0.322], ["O", "18h", 0.1602, 0.8398, 0.5727]], "relaxed_in": "r²SCAN", "starting_structure": "a calculated one from the Materials Cloud three-dimensional crystals database, as copied in the data set Massive Atomic Diversity"}, "ground_state": {"method": "r²SCAN", "program": "dft", "energy_above_hull_meV_per_atom": 12, "magnetic_order": "none"}, "notes_on_the_results": {"notes": ["The crystal is so anisotropic that its polycrystal's shear modulus, and what follows from that, is only a rough guide."]}, "run_times": {"this_property": ["r²SCAN relaxation in a fixed cell for the elastic constants, 5 runs (13 atoms, 108 k-points): from 6 s (1 step) to 24 s (5 steps) on 16 vCPUs (AMD EPYC), summing to 91 s."]}}